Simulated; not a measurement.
{"formula": "NaEuTiNbO6F", "space_group": "Imma", "property": "Bader charges", "method": {"name": "r²SCAN, with Bader's analysis of the density", "program": "our DFT code", "known_error": "In our tests on over 100 crystals, our DFT code's and VASP's mean charges of an element differed by 0.01 e in the median, and by about 0.3 e at most, in perchlorates, where our DFT code's match a calculation with all the electrons."}, "notes": ["A Bader charge is not an oxidation state: in a salt it's usually smaller, and in an alloy it also counts how the atoms share the space.", "Our own script averages the atoms' charges, and gives any maximum of the density on a bond between two like atoms of a non-metal or metalloid to those atoms.", "The remaining notes are on the crystal's structure and ground state.", "r²SCAN puts Eu's filled 4f levels too high, which narrows the gap of a compound of divalent Eu or closes it, and its volume can be 5% too small. It also binds trivalent Eu too weakly, by about 0.6 eV for each Eu atom beyond its usual error, in our test against measurement.", "Beside the open 4f shell of trivalent Ce, Eu or Yb, the gap in r²SCAN usually opens at the 4f levels, and was 4 to 8 times too narrow in our tests on five oxides.", "r²SCAN can choose the wrong magnetic order, or give one to a crystal that really has none."], "caution": "The crystal's structure or ground state is in some doubt; see the notes after the results.", "structure": {"cell": {"a": 7.116, "b": 7.458, "c": 10.211}, "sites": [["Na", "4c", 0.25, 0.25, 0.25], ["Eu", "4a", 0, 0, 0], ["Ti", "4d", 0.25, 0.25, 0.75], ["Nb", "4b", 0, 0, 0.5], ["O", "4e", 0, 0.25, 0.4336], ["O", "4e", 0, 0.25, 0.8284], ["O", "16j", 0.2058, 0.0585, 0.6226], ["F", "4e", 0, 0.25, 0.1272]], "relaxed_in": "r²SCAN", "starting_structure": "a calculated one from the Materials Project"}, "values": {"mean_charges_e": {"Na": 0.9, "Eu": 2.13, "Ti": 2.39, "Nb": 2.91, "O": -1.25, "F": -0.81}, "mean_basin_volumes_Å3": {"Na": 8.1, "Eu": 15.2, "Ti": 6.8, "Nb": 8.8, "O": 13.7, "F": 14.2}}, "ground_state": {"method": "r²SCAN", "program": "our DFT code", "energy_above_hull_meV_per_atom": 22, "magnetic_order": "ferromagnetic", "kind_of_order_is_decided_in_this_method": false}, "notes_on_the_results": {"notes": ["The remaining notes are on the crystal's structure and ground state.", "Its Eu has a moment of about 6 μB, which marks it as trivalent, or nearly so. The real trivalent ion has no moment in its ground state, since its orbital moment, which is left out here, cancels its spin. r²SCAN also puts its one empty majority-spin 4f level at or just above the Fermi level, which closes any real gap or makes it far too narrow.", "The magnetic order is undecided, since the lowest states are too close to rank with confidence.", "The gap depends on the order: in r²SCAN and on the same k-points, another state, with opposed spins and no net moment, has a gap that is 0.08 eV wider."]}, "run_times": {"this_property": ["Our DFT code, r²SCAN single point with Bader charges (22 atoms, 192 k-points, spin-polarised): 87 s on 16 vCPUs (Intel Xeon)."]}}